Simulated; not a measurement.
{"formula": "Ag2SeO4", "space_group": "Fddd", "property": "core-level shift in X-ray photoemission", "of": {"line": "Ag 3d", "reference": "silver, in space group 225"}, "method": {"name": "r²SCAN without spin–orbit coupling, with a core electron taken out of one atom in a supercell of 42 atoms, and the valence electrons relaxed (ΔSCF). Our own script subtracts the reference crystal's result", "program": "VASP 6.6.1, with our DFT code and pydefect 0.10.1 for a charged supercell's images", "known_error": "In our tests on 16 lines of oxides with a gap, 11 shifts were 0.4 to 1.5 eV above the measured ones, by 1.1 on average, and the others, which were Ti's and those of the narrow-gap Bi₂O₂Se, were up to 0.8 below them."}, "notes": ["The hole leaves the supercell charged. The screening part includes a correction of +0.62 eV for its periodic images, with the electrons' permittivity of 3.8 to 4.0 that our DFT code gives in r²SCAN.", "Counted from the valence band's top, as the known error's measurements of such crystals are too, a shift tells as much of that top as of the atom's charge. Counted from the Fermi level, as most spectra are, the line would lie higher by up to that top's real distance from the conduction band. The top is r²SCAN's, whose error differs between kinds of state, so a small shift between two crystals with unlike tops may be the functional's.", "A positive shift is a higher binding energy than the reference's. The initial-state part is from the level's depth in the ground state, and the screening part is positive where the hole is screened less well than in the reference. Satellites, vibrations and surfaces are left out.", "The level's depth is from the crystal's own cell, and the screening part from two runs of the supercell with the same settings, with the hole and without. There the hole's atom is a species of its own, and the others may have softer PAW files.", "The reference was calculated at its measured structure.", "The remaining notes are on the crystal's structure and ground state.", "r²SCAN puts Cu's and Ag's filled d levels too high, so such a compound's gap is typically 0.8 to 1.5 eV too narrow, and can close."], "caution": "The crystal's structure or ground state is in some doubt; see the notes after the results.", "values": {"binding_energy_from_the_valence_band_top_eV": 366.81, "binding_energy_shift_eV": -1.49, "initial_state_part_eV": -3.27, "screening_part_eV": 1.77, "counted_from": "the valence band's top", "reference_counted_from": "the Fermi level"}, "structure": {"origin_choice": 2, "cell": {"a": 5.818, "b": 11.063, "c": 12.824}, "sites": [["Ag", "16f", 0.125, 0.427, 0.125], ["Se", "8a", 0.125, 0.125, 0.125], ["O", "32h", 0.0347, 0.2856, 0.4492]], "relaxed_in": "r²SCAN", "starting_structure": "a measured one from the Crystallography Open Database"}, "ground_state": {"method": "r²SCAN", "program": "our DFT code", "energy_above_hull_meV_per_atom": 0, "magnetic_order": "none"}, "notes_on_the_results": {"notes": ["The remaining notes are on the crystal's structure and ground state.", "Its cell's b ends 6% longer than in the measured structure from which it began, which is beyond the usual error."]}, "run_times": {"this_property": ["Our DFT code, r²SCAN DFPT permittivity and Born charges with their ground state (14 atoms, 192 k-points, further k-points of its own for the field's response): 51 s on 16 vCPUs (AMD EPYC).", "pydefect, image-charge correction: 2 s on 4 vCPUs (AMD EPYC).", "Its runs, timed or not, include those on its reference."]}}